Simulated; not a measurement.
{"formula": "HgCdO2", "space_group": "C2/m", "property": "point defect", "of": {"defect": "interstitial Cd"}, "method": {"name": "HSE06 supercell at one k-point, with the atoms relaxed from where r²SCAN left them after a search in PBEsol, and corrected for its size", "program": "VASP 6.6.1, with our DFT code for the band gap and the permittivities, and pydefect 0.10.1 for the correction", "known_error": "This sort of defect wasn't checked systematically, but donors' levels deeper than 0.1 eV were 0.3 eV from measured ones on average, and anion vacancies' 0.5 eV; those tests had no relaxation in the hybrid."}, "notes": ["Charges from +2 to 0 were calculated, in a supercell of 64 atoms whose images lie 10.5 Å apart. There, at one mean-value k-point, away from Γ, VASP relaxed ten defect structures with PBEsol, and then, with r²SCAN, the best at each charge that the defect held. A relaxation stops, often at its first step in the second functional, once it is predicted to gain under 4 meV more in the first or 8 meV in the second, and that gain is counted. One that runs out of steps may have up to 50 meV left. The size correction (after Kumagai and Oba) uses a static permittivity of 7.7 to 10.9 by axis.", "Each charge's spin was chosen at a k-point that splits degenerate levels, and in PBEsol unless another came close there, so a higher one may be the true one. Only its likeliest places were calculated, so a lower one may have been missed. Only the nearest neighbours are listed, so longer bonds may be left out.", "The remaining notes are on the crystal's structure and ground state.", "The gap of an oxide of Zn, Cd, In or tetravalent Sn in r²SCAN is often half the real one."], "caution": "Some of these results are doubtful; see the notes after them.", "values": {"host_band_gap_eV": 1.98, "stable_charges": [2, 1, 0], "further_charges_may_be_stable": true, "transition_levels": [{"charges": "+2/+1", "above_valence_band_eV": 1.27, "below_conduction_band_eV": 0.71}, {"charges": "+1/0", "above_valence_band_eV": 1.42, "below_conduction_band_eV": 0.56}], "capture_of_a_carrier": {"charge_before": 1, "captures": "hole", "zero_phonon_line_eV": 1.27, "relaxation_energy_eV": 0.61, "mean_phonon_energy_meV": 30, "huang_rhys_factor": null, "classical_barrier_to_nonradiative_capture_eV": 0.18, "emission_peak_if_radiative_eV": 0.66, "emission_width_at_300_K_eV": 0.44}}, "structure": {"cell": {"a": 6.036, "b": 3.473, "c": 6.241, "beta": 99.71}, "sites": [["Hg", "2a", 0, 0, 0], ["Cd", "2d", 0, 0.5, 0.5], ["O", "4i", 0.1336, 0, 0.3123]], "relaxed_in": "r²SCAN", "starting_structure": "a calculated one from the Materials Project"}, "ground_state": {"method": "r²SCAN", "program": "our DFT code", "energy_above_hull_meV_per_atom": 0, "magnetic_order": "none"}, "notes_on_the_results": {"notes": ["The perfect crystal gains by a distortion that a defect or a carrier set off in the larger supercell, so it is probably unstable at 0 K, and these numbers are for the undistorted form.", "VASP then relaxed the perfect cell and three of the defect's structures in HSE06, on the same lattice. The perfect cell's atoms moved by up to 0.01 Å, which gained 0.06 eV, and the defect's structures were given the same moves beforehand. The valence-band top is the perfect cell's highest level, moved by r²SCAN's step from its k-point to the true top. The gap of 1.98 eV is HSE06's by our DFT code on r²SCAN's structure, plus the 0.05 eV by which relaxing widened it at the cell's k-point. These values leave out spin–orbit coupling, which widens the ground state's gap by 0.04 eV.", "With r²SCAN, VASP also ran the states that are stable or nearly so in a larger supercell, of 128 atoms whose images lie 13.9 Å apart, but at a charge of 0, a distortion arises there by which the perfect crystal itself gains 0.09 eV. In that cell the formation energy differs from the first cell's by roughly +0.1 eV at a charge of +2 and −0.1 eV at a charge of 0. That includes the effect of the cell's size, and where a state distorts the crystal, it is counted from the perfect crystal with that distortion. All these states keep the first cell's energies, which are less sure than usual, and the undistorted crystal is probably unstable at 0 K.", "As the Fermi level rises through the gap, the defect's charge goes from +2 to +1, then 0. (+2/+1) lies 1.27 eV above the valence-band top and 0.71 eV below the conduction-band bottom. (+1/0) lies 1.42 eV above the valence-band top and 0.56 eV below the conduction-band bottom. No negative state was found to be stable in the gap.", "Counting from the valence-band top, the study from r²SCAN's energies, in HSE06's gap of 1.93 eV on r²SCAN's structure, has (+2/+1) at 0.98 eV; (+1/0) at 1.33 eV. Not all of that study's levels are settled.", "At a charge of +2, it has 4 O at 2.12 to 2.39 Å. At a charge of +1, with one unpaired electron and 66% of the atoms' spin on one Hg and four O, it has 4 O at 2.14 to 2.32 Å, and one Hg atom has moved 1.3 Å away from it. At a charge of 0, it has 4 O at 2.12 to 2.38 Å, and one Hg atom has moved 1.3 Å away from it.", "The defect's own relaxation in HSE06 gained 0.02 eV at +2, 0.04 eV at +1 and 0.06 eV at 0.", "At a charge of +1 the defect can capture a hole from the valence-band top, which frees 1.27 eV. The atoms then move, by 17.4 amu^½ Å in mass-weighted distance, and give 0.61 eV to phonons, so the emission peaks at 0.66 eV. Of that relaxation, 0.03 eV is the correction for the cell's size, mostly for the ions' polarisation beyond it. The motion and its forces are only those within the cell. By the forces that set off that motion, the phonons' mean energy is 30 meV, and so the Huang–Rhys factor is 20. That makes the band 0.32 eV wide at half its height in the cold, and 0.44 eV at 300 K. The two states' parabolas cross 0.18 eV up, which is the classical barrier to capture without light. Any error in HSE06's gap passes into these energies. Stiff modes rule the phonons' mean energy, and far softer ones the atoms' motion, so that Huang–Rhys factor can't be trusted. In our one test, HSE06 put the emission of C in GaN 0.6 eV too low.", "No run was made at a negative charge, since the search stops where PBEsol shows no level of the defect's own for more electrons, so such a state isn't ruled out.", "The charge +1 is stable by only 0.07 eV, which is within this method's error, so it may not be stable at all."]}, "run_times": {"this_property": ["Our DFT code, r²SCAN single point (4 atoms, 147 k-points): 7 s on 4 vCPUs (AMD EPYC).", "Our DFT code, HSE06 single point (4 atoms, 256 k-points): 23 s on 16 vCPUs (AMD EPYC).", "Our DFT code, r²SCAN single point with band energies (4 atoms, 288 k-points, bands at 4 k-points): 6 s on 4 vCPUs (AMD EPYC).", "Our DFT code, r²SCAN DFPT Γ-point phonons, permittivity and Born charges with their ground state (4 atoms, 324 k-points, further k-points of its own for the field's response): 33 s on 16 vCPUs (Intel Xeon).", "pydefect, finite-size charge corrections, 15 runs: 2 to 4 s each on 4 vCPUs, summing to 37 s.", "Its runs, timed or not, include those on the perfect crystal, and the semilocal search for the defect's structures."]}}